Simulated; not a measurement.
{"formula": "K2SrP4O12", "space_group": "I-4", "property": "Raman spectrum", "method": {"name": "harmonic modes at Γ, from force constants, Born charges and Raman tensors by perturbation theory in r²SCAN, with Placzek's formula for a powder's areas at 532 nm and 300 K, off resonance", "program": "The DFT code, with our own scripts for the modes, their symmetries and their areas", "known_error": "In our tests on 40 insulators, half of 110 measured Raman lines were met within 1.4%, and nine in ten within 7%; the line of largest area was the one that is measured strongest in 8 of 10 crystals (whose spectra we took from memory), and no efficiency was set against a measured one."}, "notes": ["Strongest means of largest area. Widths aren't calculated, and a narrow line may stand taller.", "Only a few kinds of bond are examined in naming a mode's motion, so it may also stretch others.", "Stability away from Γ wasn't calculated.", "The remaining notes are on the crystal's structure and ground state.", "The gap in r²SCAN is typically 20 to 30% too narrow, by our tests."], "caution": "Some of these results are doubtful; see the notes after them.", "values": {"lines_allowed_by_symmetry": 40, "strongest_line_cm-1": 1158, "strongest_line_percent_of_area": 24, "strongest_line_efficiency_1e-9_per_cm_per_sr": 36, "total_efficiency_1e-9_per_cm_per_sr": 150, "lines": [{"frequency_cm-1": 67, "symmetry": "E", "area_percent_of_strongest": 11, "kinetic_energy_and_motion": "K 86%"}, {"frequency_cm-1": 99, "symmetry": "A", "area_percent_of_strongest": 4, "kinetic_energy_and_motion": "O 49%, K 36%, P 15%; bends P₄O₁₂ groups"}, {"frequency_cm-1": 100, "symmetry": "B", "area_percent_of_strongest": 1, "kinetic_energy_and_motion": "K 64%, Sr 27%"}, {"frequency_cm-1": 127, "symmetry": "E", "area_percent_of_strongest": 2, "kinetic_energy_and_motion": "O 46%, K 20%, Sr 19%"}, {"frequency_cm-1": 130, "symmetry": "B", "area_percent_of_strongest": 3, "kinetic_energy_and_motion": "O 45%, Sr 23%, P 18%"}, {"frequency_cm-1": 131, "symmetry": "A", "area_percent_of_strongest": 4, "kinetic_energy_and_motion": "O 54%, P 28%, K 18%; turns P₄O₁₂ groups"}, {"frequency_cm-1": 137, "symmetry": "E", "area_percent_of_strongest": 2, "kinetic_energy_and_motion": "K 51%, O 29%"}, {"frequency_cm-1": 153, "symmetry": "A", "area_percent_of_strongest": "<1", "kinetic_energy_and_motion": "O 48%, K 46%"}, {"frequency_cm-1": 155, "symmetry": "E", "area_percent_of_strongest": "<1", "kinetic_energy_and_motion": "O 74%, K 15%; bends P₄O₁₂ groups"}, {"frequency_cm-1": 155, "symmetry": "B", "area_percent_of_strongest": 1, "kinetic_energy_and_motion": "O 87%; bends P₄O₁₂ groups"}, {"frequency_cm-1": 168, "symmetry": "B", "area_percent_of_strongest": "<1", "kinetic_energy_and_motion": "O 67%, Sr 23%; bends P₄O₁₂ groups"}, {"frequency_cm-1": 181, "symmetry": "E", "area_percent_of_strongest": 2, "kinetic_energy_and_motion": "Sr 46%, O 36%"}, {"frequency_cm-1": 197, "symmetry": "B", "area_percent_of_strongest": 7, "kinetic_energy_and_motion": "O 72%, P 24%; bends P₄O₁₂ groups"}, {"frequency_cm-1": 197, "symmetry": "A", "area_percent_of_strongest": 9, "kinetic_energy_and_motion": "O 88%; bends P₄O₁₂ groups"}, {"frequency_cm-1": 289, "symmetry": "E", "area_percent_of_strongest": 9, "kinetic_energy_and_motion": "O 95%; bends P₄O₁₂ groups"}, {"frequency_cm-1": 313, "symmetry": "B", "area_percent_of_strongest": 15, "kinetic_energy_and_motion": "O 97%; bends P₄O₁₂ groups"}, {"frequency_cm-1": 335, "symmetry": "A", "area_percent_of_strongest": 35, "kinetic_energy_and_motion": "O 90%; bends P₄O₁₂ groups"}, {"frequency_cm-1": 346, "symmetry": "E", "area_percent_of_strongest": 14, "kinetic_energy_and_motion": "O 89%; bends P₄O₁₂ groups"}, {"frequency_cm-1": 365, "symmetry": "B", "area_percent_of_strongest": 21, "kinetic_energy_and_motion": "O 85%; bends P₄O₁₂ groups"}, {"frequency_cm-1": 367, "symmetry": "A", "area_percent_of_strongest": 5, "kinetic_energy_and_motion": "O 68%, P 31%; bends P₄O₁₂ groups"}, {"frequency_cm-1": 403, "symmetry": "E", "area_percent_of_strongest": 10, "kinetic_energy_and_motion": "O 82%, P 16%; bends P₄O₁₂ groups"}, {"frequency_cm-1": 440, "symmetry": "A", "area_percent_of_strongest": "<1", "kinetic_energy_and_motion": "O 69%, P 31%; bends P₄O₁₂ groups"}, {"frequency_cm-1": 484, "symmetry": "A", "area_percent_of_strongest": "<1", "kinetic_energy_and_motion": "O 69%, P 31%; bends P₄O₁₂ groups"}, {"frequency_cm-1": 497, "symmetry": "B", "area_percent_of_strongest": 3, "kinetic_energy_and_motion": "O 69%, P 31%; bends P₄O₁₂ groups"}, {"frequency_cm-1": 508, "symmetry": "E", "area_percent_of_strongest": 4, "kinetic_energy_and_motion": "O 70%, P 30%; bends P₄O₁₂ groups"}, {"frequency_cm-1": 554, "symmetry": "E", "area_percent_of_strongest": 2, "kinetic_energy_and_motion": "O 70%, P 29%; bends P₄O₁₂ groups"}, {"frequency_cm-1": 579, "symmetry": "A", "area_percent_of_strongest": 23, "kinetic_energy_and_motion": "O 97%; bends P₄O₁₂ groups"}, {"frequency_cm-1": 591, "symmetry": "B", "area_percent_of_strongest": "<1", "kinetic_energy_and_motion": "O 74%, P 26%; bends P₄O₁₂ groups"}, {"frequency_cm-1": 658, "symmetry": "A", "area_percent_of_strongest": 91, "kinetic_energy_and_motion": "O 55%, P 45%; stretches P–O symmetrically"}, {"frequency_cm-1": 711, "symmetry": "E", "area_percent_of_strongest": 2, "kinetic_energy_and_motion": "P 51%, O 49%; stretches P–O"}, {"frequency_cm-1": 799, "symmetry": "B", "area_percent_of_strongest": 2, "kinetic_energy_and_motion": "P 63%, O 37%; stretches P–O"}, {"frequency_cm-1": 861, "symmetry": "A", "area_percent_of_strongest": "<1", "kinetic_energy_and_motion": "O 89%; stretches P–O antisymmetrically"}, {"frequency_cm-1": 950, "symmetry": "E", "area_percent_of_strongest": 4, "kinetic_energy_and_motion": "O 83%, P 17%; stretches P–O"}, {"frequency_cm-1": 990, "symmetry": "B", "area_percent_of_strongest": "<1", "kinetic_energy_and_motion": "O 88%; stretches P–O"}, {"frequency_cm-1": 1076, "symmetry": "B", "area_percent_of_strongest": "<1", "kinetic_energy_and_motion": "O 80%, P 20%; stretches P–O symmetrically"}, {"frequency_cm-1": 1109, "symmetry": "E", "area_percent_of_strongest": 10, "kinetic_energy_and_motion": "O 76%, P 24%; stretches P–O symmetrically"}, {"frequency_cm-1": 1158, "symmetry": "A", "area_percent_of_strongest": 100, "kinetic_energy_and_motion": "O 70%, P 30%; stretches P–O symmetrically"}, {"frequency_cm-1": 1256, "symmetry": "A", "area_percent_of_strongest": 6, "kinetic_energy_and_motion": "O 54%, P 46%; stretches P–O antisymmetrically"}, {"frequency_cm-1": 1271, "symmetry": "E", "area_percent_of_strongest": 7, "kinetic_energy_and_motion": "O 54%, P 46%; stretches P–O antisymmetrically"}, {"frequency_cm-1": 1272, "symmetry": "B", "area_percent_of_strongest": 3, "kinetic_energy_and_motion": "O 53%, P 47%; stretches P–O antisymmetrically"}], "optical_modes_by_where_symmetry_allows_them": {"Raman": "13A", "Raman and infrared": "13B + 14E"}, "mean_electronic_permittivity": 2.35}, "structure": {"cell": {"a": 7.441, "c": 10.166}, "sites": [["K", "4e", 0, 0, 0.1738], ["Sr", "2c", 0, 0.5, 0.25], ["P", "8g", 0.1585, 0.2193, 0.5338], ["O", "8g", 0.0535, 0.8045, 0.565], ["O", "8g", 0.1135, 0.6926, 0.0416], ["O", "8g", 0.1888, 0.752, 0.337]], "relaxed_in": "r²SCAN", "starting_structure": "a measured one from the Crystallography Open Database"}, "ground_state": {"method": "r²SCAN", "program": "dft", "energy_above_hull_meV_per_atom": 0, "magnetic_order": "none"}, "notes_on_the_results": {"notes": ["The line at 658 cm⁻¹ is 91% as strong as the strongest, so a small error could make them change places.", "In the vibration at 1158 cm⁻¹, with the largest move of an atom taken as 0.1 Å, the first-order changes of length include −0.04 to +0.14 Å for P–O (1.48 to 1.62 Å long, and changing most at 1.49), −0.08 to −0.04 Å for Sr–O (2.50 to 2.69 Å long, and changing most at 2.50) and −0.05 to +0.01 Å for K–O (2.78 to 3.28 Å long, and changing most at 2.78).", "For the three strongest lines, the sites with at least 15% of the kinetic energy are: O3 (46%), P (30%) and O2 (23%) in the A line at 1158 cm⁻¹; P (45%), O1 (20%), O2 (19%) and O3 (16%) in the A line at 658 cm⁻¹; O2 (46%) and O3 (43%) in the A line at 335 cm⁻¹. An element's sites are numbered in the structure's order.", "Polar modes are given at their transverse frequencies, with only the Raman area that is scattered within about 15 cm⁻¹ of those. Their longitudinal and oblique waves scatter at other frequencies, up to 1329 cm⁻¹, and are left out of the lines, the total and the shares."]}, "run_times": {"this_property": ["r²SCAN DFPT Γ-point phonons, permittivity and Born charges with their ground state (19 atoms, 45 k-points, further k-points of its own for the field's response): 44 s on 16 vCPUs (AMD EPYC).", "r²SCAN DFPT Raman tensors and χ⁽²⁾ with their ground state (19 atoms, 3×3×3 k-mesh, further k-points of its own for the field's response): 38 s on 16 vCPUs (AMD EPYC).", "Together these used 22 vCPU-minutes."]}}